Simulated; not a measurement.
{"formula": "NaIO2F2", "space_group": "Cmcm", "property": "Seebeck coefficient against doping and temperature", "of": {"carriers": "electrons"}, "method": {"name": "Boltzmann equation at a constant relaxation time, on r²SCAN's bands with spin–orbit coupling", "program": "The DFT code and BoltzTraP2 26.3.1", "known_error": "In our only tests with gaps over 1 eV in r²SCAN, on three oxides and TiCoSb, whose gaps reach 2.2 eV, it fell short of all 14 measured coefficients, typically by a third."}, "notes": ["BoltzTraP2 interpolated the bands from 484 k-points that symmetry leaves distinct, and misses further points near the edges by about 1 meV.", "Each mass is that of one parabolic band with as many electrons and the same conductivity or Seebeck coefficient.", "While one sign of carrier conducts, the coefficient depends on how the relaxation time changes with energy, and not on its length. The second set of values has scattering in proportion to the density of states, which in doped crystals missed measurements by more, nearly always falling short, and sometimes had the wrong sign.", "Doping only moves the Fermi level in the static crystal's bands, which is crude at 10²¹ per cm³. Phonon drag and polarons are left out, and whether the crystal can be so doped or so heated isn't calculated.", "The remaining notes are on the crystal's structure and ground state.", "The gap of a halide in r²SCAN is typically 25 to 35% too narrow, by our tests."], "caution": "Some of these results are doubtful; see the notes after them.", "values": {"net_doping_per_cm3": [1e+18, 1e+19, 1e+20, 1e+21], "seebeck_coefficient_microvolt_per_K": {"300 K": [-702, -504, -305, -114], "600 K": [-762, -564, -365, -169], "900 K": [-795, -596, -398, -200]}, "seebeck_coefficient_with_scattering_by_density_of_states_microvolt_per_K": {"300 K": [-686, -488, -290, -98], "600 K": [-742, -544, -346, -148], "900 K": [-773, -575, -376, -177]}, "seebeck_coefficient_by_axis_microvolt_per_K": {"a": {"300 K": [-705, -506, -308, -117], "600 K": [-766, -568, -370, -173], "900 K": [-798, -600, -401, -203]}, "b": {"300 K": [-689, -491, -294, -118], "600 K": [-800, -602, -405, -225], "900 K": [-872, -674, -476, -285]}, "c": {"300 K": [-694, -495, -297, -102], "600 K": [-747, -549, -350, -152], "900 K": [-782, -583, -385, -188]}}, "conductivity_over_relaxation_time_1e18_per_ohm_m_s": {"300 K": [0.012, 0.12, 1.2, 11], "600 K": [0.011, 0.11, 1.1, 9.9], "900 K": [0.0091, 0.091, 0.9, 8.5]}, "conductivity_over_relaxation_time_by_axis_1e18_per_ohm_m_s": {"a": {"300 K": [0.027, 0.27, 2.7, 26], "600 K": [0.025, 0.25, 2.4, 23], "900 K": [0.021, 0.21, 2.1, 20]}, "b": {"300 K": [0.00014, 0.0014, 0.013, 0.12], "600 K": [0.00013, 0.0013, 0.013, 0.12], "900 K": [0.00014, 0.0014, 0.014, 0.15]}, "c": {"300 K": [0.0092, 0.092, 0.91, 8.1], "600 K": [0.0073, 0.072, 0.72, 6.4], "900 K": [0.0058, 0.058, 0.57, 5.2]}}, "fermi_level_above_the_conduction_band_bottom_eV": {"300 K": [-0.16, -0.1, -0.04, 0.05], "600 K": [-0.36, -0.24, -0.12, 0.02], "900 K": [-0.58, -0.4, -0.22, -0.02]}, "conductivity_mass_in_electron_masses": {"300 K": [2.3, 2.3, 2.3, 2.5], "600 K": [2.6, 2.6, 2.7, 2.8], "900 K": [3.1, 3.1, 3.1, 3.3]}, "seebeck_mass_in_electron_masses": {"300 K": [5.0, 5.0, 4.9, 4.2], "600 K": [4.0, 4.0, 4.0, 3.6], "900 K": [3.4, 3.4, 3.4, 3.2]}, "highest_power_factor_over_relaxation_time_1e10_W_per_m_K2_s": {"300 K": 17, "600 K": 28, "900 K": 34}, "doping_at_that_power_factor_per_cm3": {"300 K": 5e+20, "600 K": 9e+20, "900 K": 1e+21}, "seebeck_coefficient_at_that_power_factor_microvolt_per_K": {"300 K": -172, "600 K": -179, "900 K": -200}, "gap_of_these_bands_eV": 4.9}, "structure": {"cell": {"a": 6.965, "b": 7.29, "c": 7.343}, "sites": [["Na", "4a", 0, 0, 0], ["I", "4c", 0, 0.464, 0.25], ["O", "8f", 0, 0.3112, 0.0606], ["F", "8g", 0.2073, 0.9642, 0.25]], "relaxed_in": "r²SCAN", "starting_structure": "a measured one from the Crystallography Open Database"}, "ground_state": {"method": "r²SCAN", "program": "dft", "energy_above_hull_meV_per_atom": 0, "magnetic_order": "none"}, "notes_on_the_results": {"notes": ["The bands have a gap of 4.90 eV, against a gap of 4.98 eV without spin–orbit coupling.", "Within 0.3 eV of their bottom, the conduction bands have minima at the zone-boundary point k = (0.5, 0.5, 0) (one valley). Here k is in the reciprocal axes of the conventional cell. Valleys with a barrier of under 15 meV between them count as one.", "The values without an axis are for grains of all orientations side by side. It can conduct under 5% as well along b as it does at best, so the coefficient there is of little use.", "The highest power factor is sought among the dopings of 10¹⁷ to 10²¹ per cm³ that give the coefficient the carriers' own sign, and leave the Fermi level within 0.5 eV of the gap. At 900 K it is still rising at one of those limits."]}, "run_times": {"this_property": ["r²SCAN+SOC single point with band energies, 3 runs (12 atoms, 75 k-points): from 19 s (bands at 50 k-points) to 34 s (bands at 251 k-points) on 16 vCPUs (AMD EPYC), summing to 80 s.", "BoltzTraP2, band interpolation and Boltzmann transport (12 atoms, 12 bands, 484 irreducible k-points): 9 s on 4 vCPUs (AMD EPYC).", "BoltzTraP2, band interpolation and search for valleys (12 atoms, 12 bands, 484 irreducible k-points): 5 s on 4 vCPUs (AMD EPYC).", "Together these used 22 vCPU-minutes."]}}